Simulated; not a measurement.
{"formula": "Sr3SbAs", "space_group": "P2_1/c", "property": "Bader charges", "method": {"name": "r²SCAN+rVV10, with Bader's analysis of the density", "program": "our DFT code", "known_error": "In our tests on over 100 crystals, our DFT code's and VASP's mean charges of an element differed by 0.01 e in the median, and by about 0.3 e at most, in perchlorates, where our DFT code's match a calculation with all the electrons."}, "notes": ["A Bader charge is not an oxidation state: in a salt it's usually smaller, and in an alloy it also counts how the atoms share the space.", "Our own script averages the atoms' charges, and gives any maximum of the density on a bond between two like atoms of a non-metal or metalloid to those atoms.", "The values leave out spin–orbit coupling.", "The remaining notes are on the crystal's structure and ground state.", "Without spin–orbit coupling, a narrow gap in r²SCAN+rVV10 of a compound of Sb, Te, Hg or Tl can be too wide as well as too narrow."], "structure": {"cell": {"a": 9.286, "b": 8.591, "c": 8.911, "beta": 98.97}, "sites": [["Sr", "4e", 0.0545, 0.0062, 0.2206], ["Sr", "4e", 0.2677, 0.1136, 0.585], ["Sr", "4e", 0.3714, 0.7042, 0.483], ["Sb", "4e", 0.413, 0.0659, 0.2639], ["As", "4e", 0.0581, 0.7177, 0.0123]], "relaxed_in": "r²SCAN+rVV10", "starting_structure": "a calculated one from the Alexandria database"}, "values": {"mean_charges_e": {"Sr": 1.37, "Sb": -2.06, "As": -2.05}, "mean_basin_volumes_Å3": {"Sr": 22.7, "Sb": 58.9, "As": 48.6}}, "ground_state": {"method": "r²SCAN+rVV10", "program": "our DFT code", "energy_above_hull_meV_per_atom": 34, "magnetic_order": "none"}, "notes_on_the_results": {"notes": ["The remaining notes are on the crystal's structure and ground state.", "Another structure of this formula, one built by analogy with a form of Ca₃SbAs, in space group Pmmn, lies 28 meV per atom below the crystal."]}, "run_times": {"this_property": ["Our DFT code, r²SCAN+rVV10 single point with Bader charges (20 atoms, 60 k-points): 32 s on 16 vCPUs (AMD EPYC)."]}}